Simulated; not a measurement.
{"formula": "La3Au2N", "space_group": "Cmcm", "property": "orbital make-up of the electronic states", "method": {"name": "r²SCAN, with Löwdin's projections of the states", "program": "our DFT code", "known_error": "In our tests on 61 crystals, our DFT code and VASP agreed within 0.05 eV on a centre and 1 point on a share nine times in ten, but another choice of orbitals often changes a share by 10 to 60% of itself, and typically moves a centre by 0.1 eV, or by 0.3 for an early metal's d and 0.7 for a metal's p."}, "notes": ["Our DFT code projects the states on free atoms' orbitals, made orthogonal by Löwdin's method, and our own script averages over energy, so counts and shares are approximate.", "A shell's centre is the mean energy of the middle 80% of its filled states, over all its element's atoms, and its marks are the means around their 10% and 90% points. Its count includes its share of the bonds, so a formally empty shell has one too.", "What a shell has below the lowest energy that is counted, as in the 2s bands of N, O and F, is left out, so its count can be short.", "Energies are from the Fermi level, and states are counted down to −12 eV. A shell may have gaps between its marks, so its centre is a mean and needn't be a level. Weight in a distant band can pull a mark far out, and the centre too.", "Densities of states are of both spins, and are converged to about 5%, except beside narrow peaks and in dips. Those at the Fermi level are averaged over about 0.1 eV, so beside a steep edge they take in its tail.", "The rest of the states lies in shells that aren't named, such as most elements' outer s, or in no orbital, as between the atoms. Most metals' empty p shells aren't projected on, so their neighbours' counts and shares take in part of that weight.", "The d shell of La is wide enough to take in part of the neighbours' states, so its weight in the filled states and at the Fermi level can be too high.", "The f shell of La is empty in the free atom, so its count is mixed in from other states, and its weight in the filled states and at the Fermi level depends much on the projection.", "These states are calculated without spin–orbit coupling, which would split Au 5d."], "structure": {"cell": {"a": 3.932, "b": 21.652, "c": 7.376}, "sites": [["La", "4c", 0, 0.2196, 0.25], ["La", "8f", 0, 0.4104, 0.5035], ["Au", "4c", 0, 0.8373, 0.25], ["Au", "4c", 0, 0.9965, 0.25], ["N", "4c", 0, 0.6561, 0.25]], "relaxed_in": "r²SCAN", "starting_structure": "a calculated one from the Alexandria database"}, "values": {"filled_shells": {"La 5d": {"electrons_per_atom": 1.9, "centre_eV": -2.48, "lower_mark_eV": -5.1, "upper_mark_eV": -0.3}, "La 4f": {"electrons_per_atom": 0.2, "centre_eV": -2.5, "lower_mark_eV": -4.8, "upper_mark_eV": -0.2}, "Au 5d": {"electrons_per_atom": 9.6, "centre_eV": -4.87, "lower_mark_eV": -5.3, "upper_mark_eV": -4.3}, "N 2p": {"electrons_per_atom": 3.8, "centre_eV": -3.06, "lower_mark_eV": -3.9, "upper_mark_eV": -2.6}}, "states_at_the_fermi_level_per_eV_per_atom": 0.59, "mean_states_per_eV_per_atom_in_ranges_from_the_fermi_level": {"−1.5 to 0 eV": 0.44, "−0.3 to 0 eV": 0.59, "0 to 0.3 eV": 0.62, "0 to 1.5 eV": 0.87}, "shares_at_the_fermi_level_percent": {"La 5d": 61, "La 4f": 7, "Au 5d": 3, "N 2p": 3, "the rest": 27}, "states_at_the_fermi_level_per_eV_per_atom_of_its_element": {"La 5d": 0.72, "La 4f": 0.082, "Au 5d": 0.048, "N 2p": 0.091}}, "ground_state": {"method": "r²SCAN", "program": "our DFT code", "energy_above_hull_meV_per_atom": 24, "magnetic_order": "none"}, "notes_on_the_results": {"notes": ["Within 1.5 eV of the Fermi level the density of states, per eV and atom and averaged over about 0.1 eV, is highest (1.28) at the upper end of that range. Unaveraged, it is under 0.002, as in a gap or a very light band, from about −2.18 to −1.38 eV."]}, "run_times": {"this_property": ["Our DFT code, r²SCAN single point with density of states (12 atoms, 405 k-points, 2,601-point k-mesh for the density of states): 77 s on 16 vCPUs (AMD EPYC)."]}}